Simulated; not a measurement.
{"formula": "LiNiPO4", "space_group": "Pnma", "property": "the electronic and static permittivities, Born charges and optical vibrations at Γ", "method": {"name": "the dielectric response, starting from the crystal as relaxed in r²SCAN+D4", "program": "our DFT code", "run_in": "r²SCAN+D4, with HSE06's ε∞", "as_run": ["Our DFT code calculated the vibrations at Γ and the Born charges in r²SCAN+D4, from the forces and the Berry phases with atoms moved, for the relaxed crystal, in its magnetic order. Perturbation theory here doesn't take that functional with spin, so the electronic permittivity is HSE06's, on the same structure. In our tests HSE06's electronic permittivity was 5% below the measured one in MnO, and 7 to 25% below PBEsol+U's in four oxides."], "by_quantity": ["birefringence: HSE06, on the structure from r²SCAN+D4, of the electrons alone, at long wavelengths; in size", "electronic permittivity: HSE06, on the structure from r²SCAN+D4", "refractive index: HSE06, on the structure from r²SCAN+D4, of the electrons alone, at long wavelengths"], "in_general": "Perturbation theory gives the electronic permittivity and, except in most magnets, the Born charges. Where it can't take the ground state's functional, another stands in. Harmonic vibrations give the ions' part. Against measurements, r²SCAN's electronic permittivity was typically 5% off (HSE06's 2%), at worst 31% high or 66% low, and the top frequency 3%. Across 120 crystals, r²SCAN's static permittivity was typically 4% off below 20, and 21% above. Our DFT code gives the electrons' response and force constants. A repeat uses VASP. Our own scripts take slopes where runs give only forces or Berry phases, impose symmetry and sum rules, find the modes, and apply Gonze and Lee's formulas."}, "notes": ["Our DFT code calculated the vibrations at Γ and the Born charges in r²SCAN+D4, from the forces and the Berry phases with atoms moved, for the relaxed crystal, in its magnetic order. Perturbation theory here doesn't take that functional with spin, so the electronic permittivity is HSE06's, on the same structure. In our tests HSE06's electronic permittivity was 5% below the measured one in MnO, and 7 to 25% below PBEsol+U's in four oxides."], "structure": {"cell": {"a": 9.964, "b": 5.819, "c": 4.655}, "sites": [["Li", "4a", 0, 0, 0], ["Ni", "4c", 0.2258, 0.25, 0.4841], ["P", "4c", 0.4066, 0.25, 0.9176], ["O", "4c", 0.0504, 0.25, 0.7043], ["O", "4c", 0.4025, 0.25, 0.2442], ["O", "8d", 0.1656, 0.5406, 0.2757]], "relaxed_in": "r²SCAN+D4", "starting_structure": "a measured one from the Crystallography Open Database"}, "values": {"electronic_permittivity": "3.0 (in HSE06, on the structure from r²SCAN+D4)", "static_permittivity": 7.0, "refractive_index": "1.731 (in HSE06, on the structure from r²SCAN+D4)", "birefringence": "0.023 (in HSE06, on the structure from r²SCAN+D4)", "lowest_optical_vibration_at_Γ_in_cm⁻¹": "116 (in r²SCAN+D4)", "highest_vibration_at_Γ_without_the_longitudinal_shift_in_cm⁻¹": "1138 (in r²SCAN+D4)", "highest_vibration_at_Γ_with_the_longitudinal_shift_in_cm⁻¹": 1184}, "notes_on_the_results": {"notes": ["Electronic permittivity ε∞, with the ions held: 3.03 along a, 2.95 along b and 3.00 along c, with a mean of 3.00. Well below the gap and above the vibrations, the mean gives a refractive index of 1.731, and the birefringence is 0.023.", "Born charges in e, as means over directions: Li +1.11 (principal values +0.84, +1.17 and +1.33), Ni +2.16, P +3.49, O1 −1.70 (principal values −2.55, −1.33 and −1.21), O2 −1.66 (principal values −2.51, −1.34 and −1.14), O3 −1.70 (principal values −2.29, −1.70 and −1.11).", "Static permittivity, with the ions free and the cell held: 7.33 along a, 6.91 along b and 6.83 along c, with a mean of 7.02. Of the 4.03 that the ions add to the mean, 0.79 comes from the vibration at 277 cm⁻¹ (kinetic energy 53% Li, 19% O, 17% Ni and 10% P), 0.60 from that at 234 cm⁻¹ (49% Li, 24% O and 18% Ni) and 0.51 from that at 375 cm⁻¹ (51% Li, 37% O and 11% Ni). The polar vibrations' mean frequency, weighted by what each adds and taken over inverse squares, is 334 cm⁻¹. That leaves out those under 228 cm⁻¹, which together add only 0.09.", "Optical vibrations at Γ, without the longitudinal shift, run from 116 to 1138 cm⁻¹, and number 81. The lowest one's kinetic energy is 54% Ni, 34% O and 12% P, and the highest one's 56% O and 42% P. With the field that a long polar wave brings, the highest frequency in any direction is 1184 cm⁻¹.", "For comparison, the crystal was relaxed again and calculated wholly in PBEsol, with a U of 6.2 eV on Ni, without dispersion forces. Its volume there is 1.9% larger. That gives a mean electronic permittivity of 3.25 and a static one of 7.65, with the lowest vibration at 110 cm⁻¹."]}, "run_times": {"this_calculation": ["Our DFT code, r²SCAN+D4 finite-difference Γ-point phonons with their ground state (28 atoms, 36 k-points, spin-polarised): 30 min on 16 vCPUs (AMD EPYC).", "Our DFT code, r²SCAN+D4 single point with Berry-phase polarisation, 26 runs (28 atoms, 60 k-points, spin-polarised): 40 s to 2.1 min each on 16 vCPUs, summing to 31 min.", "Our DFT code, HSE06 single point (28 atoms, 12 k-points, spin-polarised): 28 s on 16 vCPUs (AMD EPYC).", "Our DFT code, HSE06 DFPT permittivity and Born charges with their ground state (28 atoms, 12 k-points, spin-polarised): 11 min on 16 vCPUs (AMD EPYC).", "Our DFT code, PBEsol+U single point (28 atoms, 36 k-points, spin-polarised): 22 s on 4 vCPUs (AMD EPYC).", "Our DFT code, PBEsol+U single point (28 atoms, 144 k-points, spin-polarised): 23 s on 16 vCPUs (Intel Xeon).", "Our DFT code, PBEsol+U relaxation (28 atoms, 36 k-points, spin-polarised, 6 steps): 24 s on 16 vCPUs (AMD EPYC).", "Our DFT code, PBEsol+U single point with band energies, 2 runs (28 atoms, 144 k-points, spin-polarised): 25 s (bands at 72 k-points) and 31 s (bands at 25 k-points) on 16 vCPUs.", "Our DFT code, PBEsol+U DFPT Γ-point phonons, permittivity and Born charges with their ground state (28 atoms, 36 k-points, spin-polarised): 27 min on 16 vCPUs (Intel Xeon).", "Together these used 27 vCPU-hours."]}}